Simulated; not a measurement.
{"material": "amorphous Al₈₀Y₁₂Sc₈ oxide", "family": "amorphous high-κ oxides", "design": {"base": "Al", "second": "Sc", "second_percent": 8, "third": "Y", "third_percent": 12, "fourth": null, "fourth_percent": 0, "nitrogen": 0}, "nominal_atomic_percent": {"Al": 32.0, "O": 60.0, "Sc": 3.2, "Y": 4.8}, "method": "One cell of this glass, which learned potentials quenched from the melt and DFT then relaxed. One cell's values scatter about the glass's. Springs kept the hot anions from pairing. So fast a quench leaves more disorder than a real glass has, and the composition may really crystallise or unmix. VASP then calculated the cells in r²SCAN+rVV10 at one k-point, without spin. A cell counts as relaxed if no force is over 0.15 eV/Å. A learned potential proposes how the ions follow a strain or a field, and directions in which it slides are pinned. That can leave one cell's modulus a fifth too high. The moduli are Voigt's averages, an upper bound. Neighbours are counted within 1.32 times the cation's usual distance to its three nearest anions, and their means are over the cations. The mean bond length averages each kind of bond's median. The formation energy is from the elements' crystals and molecules, whose runs had their own cutoff and k-meshes, with no correction. The electrons' responses are plain r²SCAN's. The spectrum is of independent electrons on a finer mesh, with the empty bands raised by HSE06's shift. Tauc's line is fitted where α is 30,000 to 200,000 per cm, and no gap is given where it ends well below the cells' lowest transitions. The index is at 633 nm, from ε∞ in a finite field, with that spectrum's dispersion.", "check_against_measurements": {"summary": "Against measurements on dense films and bulk glasses of oxides and oxynitrides, this method's mean error, and its root-mean-square error in a change, were: density 1% low and 5% (45 cases); Young's modulus 18% low and 21% (29 cases); index 1% high and 3% (34 cases); dielectric constant κ 3% low and 37% (76 cases); Tauc gap 13% low and 23% (31 cases, and 1 with no value). Over amorphous materials of all sorts, they were 1% high and 2% for 50 bond lengths, and 1% high and 13% for 53 coordination numbers. No formation energy or thermal conductivity was compared.", "properties": {"density": {"bar": "met", "least_change_taken_as_resolved": "12%"}, "Young's modulus": {"bar": "missed, with an error in a change of 21% (23% among films), against a bar of 11% and 64% for predicting no change", "least_change_taken_as_resolved": "26%"}, "refractive index": {"bar": "missed, with an error in a change of 4.1% among films, against a bar of 3.5% and 19% for predicting no change", "least_change_taken_as_resolved": "7%"}, "dielectric constant κ": {"bar": "missed, with an error in a change of 37% (45% among films), against a bar of 15% and 90% for predicting no change", "least_change_taken_as_resolved": "57%"}, "Tauc gap": {"bar": "missed, with an error in a change of 23%, against a bar of 9% and 39% for predicting no change", "least_change_taken_as_resolved": "26%"}, "mean bond length": {"bar": "missed, with an error in a change of 2.7% among films, against a bar of 2% and 22% for predicting no change", "least_change_taken_as_resolved": "4%"}, "mean coordination number": {"bar": "missed, with an error in a change of 13% (15% among films), against a bar of 10% and 69% for predicting no change", "least_change_taken_as_resolved": "17%"}}}, "atoms_in_the_cell": {"Al": 32, "O": 60, "Sc": 3, "Y": 5}, "density_g_per_cm3": 3.637, "youngs_modulus_gpa": 157.25, "mean_coordination": 4.95, "mean_bond_length_angstrom": 1.918, "formation_energy_ev_per_atom": -3.346, "static_dielectric_constant": 10.724, "refractive_index": 1.772, "tauc_gap_ev": 5.829, "bulk_modulus_gpa": 115.996, "shear_modulus_gpa": 61.712, "electronic_dielectric_constant": 3.083, "hse06_gap_between_levels_at_gamma_ev": 5.361, "failures": [], "structure_from_the_learned_potential": {"cubic_cell_side_angstrom": 10.321, "positions_angstrom": {"Al": [[6.632, 4.757, 7.771], [2.868, 7.142, 1.637], [4.482, 3.925, 5.336], [2.754, 1.528, 6.358], [1.624, 2.241, 8.963], [5.814, 8.323, 1.385], [1.116, 6.74, 6.916], [2.17, 5.202, 9.601], [5.219, 5.532, 0.22], [5.513, 0.386, 5.469], [3.795, 8.797, 7.509], [6.897, 8.638, 4.347], [7.408, 7.506, 9.271], [10.131, 4.037, 0.578], [7.47, 2.823, 5.485], [4.414, 1.082, 9.154], [9.457, 9.136, 5.316], [8.458, 5.871, 2.324], [0.984, 9.655, 7.977], [5.725, 6.331, 3.973], [3.822, 6.097, 7.163], [1.272, 4.013, 6.033], [2.606, 5.989, 3.989], [8.529, 9.795, 0.285], [10.234, 1.453, 5.827], [9.616, 3.757, 3.511], [0.143, 7.355, 10.3], [6.442, 3.698, 2.74], [9.978, 8.521, 2.641], [9.547, 3.452, 7.855], [6.375, 7.989, 6.96], [3.193, 4.048, 1.567]], "O": [[5.795, 4.468, 9.349], [2.973, 7.572, 3.402], [0.561, 8.808, 4.12], [8.53, 4.503, 1.194], [1.21, 0.501, 9.313], [0.332, 3.117, 4.75], [10.159, 4.909, 6.956], [4.97, 4.408, 1.612], [6.856, 5.419, 2.999], [7.013, 9.573, 1.199], [5.565, 3.118, 4.202], [8.401, 1.001, 9.785], [2.809, 7.498, 6.479], [2.917, 3.283, 5.751], [6.474, 1.579, 6.204], [9.273, 0.604, 4.564], [6.028, 1.559, 8.837], [8.954, 8.238, 9.787], [6.374, 6.934, 0.332], [3.945, 0.936, 5.073], [9.993, 10.184, 6.898], [9.302, 5.443, 3.852], [1.587, 5.627, 5.332], [7.393, 6.466, 7.817], [2.557, 0.215, 2.678], [5.859, 7.829, 3.085], [2.301, 5.453, 7.884], [4.949, 4.763, 6.848], [4.864, 7.297, 7.862], [6.202, 10.301, 3.884], [6.58, 2.226, 1.744], [1.406, 8.026, 1.064], [3.482, 6.051, 0.136], [4.009, 1.261, 0.546], [1.494, 0.999, 5.12], [8.494, 8.552, 3.693], [9.457, 7.122, 1.657], [2.401, 3.581, 10.29], [9.939, 7.514, 6.19], [4.264, 5.482, 4.443], [8.046, 2.947, 3.759], [3.015, 2.857, 2.814], [8.852, 2.309, 6.603], [9.667, 9.987, 1.648], [7.621, 9.178, 5.981], [5.075, 9.193, 6.255], [0.183, 3.104, 2.098], [2.35, 5.441, 2.315], [0.547, 5.6, 10.209], [0.062, 3.105, 9.421], [6.836, 8.929, 8.457], [3.236, 1.935, 8.117], [6.605, 7.045, 5.333], [7.351, 4.45, 6.089], [4.1, 8.388, 1.174], [7.982, 3.78, 8.57], [2.431, 9.936, 6.937], [3.955, 9.702, 9.007], [0.979, 7.909, 8.548], [0.956, 2.528, 7.195]], "Sc": [[8.688, 5.988, 5.827], [1.437, 1.803, 3.259], [7.042, 2.704, 10.02]], "Y": [[2.589, 9.876, 0.512], [8.044, 0.746, 2.818], [4.554, 1.329, 2.655], [7.722, 0.485, 7.724], [2.551, 9.314, 4.658]]}}, "structure_relaxed_by_dft": {"cubic_cell_side_angstrom": 10.314, "positions_angstrom": {"Al": [[6.626, 4.753, 7.765], [2.867, 7.135, 1.634], [4.477, 3.913, 5.33], [2.742, 1.528, 6.359], [1.62, 2.239, 8.958], [5.817, 8.319, 1.384], [1.12, 6.734, 6.906], [2.169, 5.202, 9.589], [5.211, 5.531, 0.217], [5.505, 0.392, 5.465], [3.789, 8.787, 7.505], [6.891, 8.629, 4.347], [7.411, 7.499, 9.269], [10.124, 4.036, 0.573], [7.46, 2.825, 5.474], [4.408, 1.081, 9.146], [9.449, 9.128, 5.313], [8.449, 5.875, 2.327], [0.982, 9.644, 7.975], [5.712, 6.327, 3.973], [3.82, 6.088, 7.151], [1.265, 4.009, 6.024], [2.599, 5.978, 3.982], [8.533, 9.793, 0.286], [10.223, 1.454, 5.822], [9.612, 3.755, 3.499], [0.147, 7.351, 10.288], [6.44, 3.703, 2.734], [9.973, 8.51, 2.641], [9.537, 3.446, 7.851], [6.375, 7.989, 6.962], [3.187, 4.035, 1.568]], "O": [[5.783, 4.467, 9.338], [2.98, 7.561, 3.399], [0.564, 8.802, 4.116], [8.529, 4.499, 1.206], [1.204, 0.501, 9.311], [0.328, 3.112, 4.743], [10.149, 4.9, 6.948], [4.963, 4.411, 1.613], [6.852, 5.418, 3.007], [7.018, 9.566, 1.201], [5.571, 3.118, 4.2], [8.389, 1.007, 9.783], [2.806, 7.496, 6.475], [2.909, 3.283, 5.749], [6.473, 1.58, 6.194], [9.26, 0.603, 4.561], [6.019, 1.555, 8.814], [8.958, 8.24, 9.779], [6.375, 6.926, 0.335], [3.94, 0.948, 5.071], [9.991, 10.176, 6.886], [9.296, 5.44, 3.853], [1.585, 5.622, 5.329], [7.392, 6.463, 7.812], [2.562, 0.216, 2.678], [5.859, 7.822, 3.082], [2.298, 5.449, 7.872], [4.95, 4.754, 6.838], [4.862, 7.29, 7.851], [6.197, 10.289, 3.885], [6.578, 2.233, 1.734], [1.403, 8.019, 1.066], [3.478, 6.051, 0.135], [4.004, 1.272, 0.542], [1.489, 0.994, 5.115], [8.492, 8.525, 3.698], [9.451, 7.118, 1.651], [2.399, 3.58, 10.283], [9.939, 7.506, 6.187], [4.255, 5.468, 4.438], [8.044, 2.948, 3.753], [3.011, 2.852, 2.823], [8.845, 2.313, 6.596], [9.666, 9.982, 1.653], [7.621, 9.161, 5.981], [5.076, 9.203, 6.269], [0.191, 3.099, 2.09], [2.342, 5.433, 2.307], [0.542, 5.595, 10.192], [0.061, 3.101, 9.413], [6.835, 8.923, 8.463], [3.227, 1.928, 8.11], [6.582, 7.044, 5.336], [7.354, 4.451, 6.083], [4.103, 8.379, 1.172], [7.973, 3.779, 8.562], [2.425, 9.931, 6.932], [3.946, 9.693, 9.0], [0.985, 7.905, 8.549], [0.952, 2.518, 7.184]], "Sc": [[8.677, 5.987, 5.823], [1.428, 1.792, 3.26], [7.026, 2.696, 10.006]], "Y": [[2.588, 9.868, 0.517], [8.035, 0.758, 2.809], [4.551, 1.327, 2.657], [7.721, 0.487, 7.717], [2.556, 9.302, 4.654]]}}, "run_times": ["melt and quench on the learned potential PET-MAD-S 1.6 (with VASP's single points, to correct its pressure), 6 runs (100 atoms): 5,912 to 10,667 s each on 4 vCPUs (AMD EPYC).", "r²SCAN+rVV10 relaxation in VASP, 6 runs (100 atoms): 298 to 486 s each on 16 vCPUs (AMD EPYC, Intel Xeon).", "r²SCAN response to a field in VASP, 4 runs (100 atoms): 882 to 1,524 s each on 16 vCPUs (AMD EPYC, Intel Xeon).", "r²SCAN+rVV10 force constants in VASP, 4 runs (100 atoms): 477 to 748 s each on 16 vCPUs (AMD EPYC).", "r²SCAN+rVV10 elastic constants in VASP, 6 runs (100 atoms): 839 to 1,272 s each on 16 vCPUs (AMD EPYC, Intel Xeon).", "HSE06 levels in VASP, 4 runs (100 atoms): 109 to 218 s each on 16 vCPUs (AMD EPYC, Intel Xeon).", "r²SCAN optical spectrum in VASP, 4 runs (100 atoms): 383 to 619 s each on 16 vCPUs (AMD EPYC, Intel Xeon)."]}